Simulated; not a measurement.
{"title": "Dissociative adsorption, on bare cubic TaN(100), distorted: CCTBA dissociates at its Co–C bond", "sort": "dissociative adsorption", "process": "Steps of this sort occur in chemical vapour and atomic layer deposition. These molecules and this surface are one of many combinations that were calculated for comparison, and need not be a working process.", "equation": "CCTBA → CO* + C₁₁H₁₀Co₂O₅*", "notation": "A star marks what is bound to the surface.", "surface": "bare cubic TaN(100), distorted", "molecules": ["CCTBA, dicobalt hexacarbonyl tert-butylacetylene"], "series": [{"series": "on several surfaces: CCTBA dissociates at its Co–C bond", "what_changes": "the surface", "here": "bare cubic TaN(100), distorted"}], "method": {"slab": "The slab was cut from the bulk crystal, with 3 atomic layers. The lowest is held at the bulk's places. The best arrangements from annealing with the learned potential PET-MAD-S were at most 0.01 eV lower in DFT. The cell has r²SCAN+rVV10's own lattice constants. Real cubic TaN has vacancies. This perfect, thin slab distorts, which lifts one top N in four and lowers the energy by about 0.17 eV for each top Ta. That pattern is this cell's, not a measured one, and an adsorbate can change it. For this record DFT relaxed all but the 32 held atoms of the slab's 96 (Ta₄₈N₄₈), in a periodic cell of 12.41 by 12.41 Å at 90° (1.54 nm²) that is 25 Å high.", "dft": "Plane-wave PAW DFT in our DFT code, with a cutoff of 540 eV (around which the plane waves fade out), a 3×3 mesh of k-points centred on Γ, Gaussian smearing of 0.2 eV and a dipole correction. Each gas is one molecule in a box, at the same cutoff. Structures were converged on r²SCAN+rVV10's own forces, to 0.03 eV/Å unless a doubt says otherwise, by our optimiser, in which a learned potential only chooses the next point. Each energy is then a single point with a search for lower electronic states, magnetic ones included. The values in rev-vdW-DF2 and RPBE are such single points on r²SCAN+rVV10's structures, and not those methods' own minima or saddles. RPBE has no dispersion term, so can put a state that dispersion binds, as it does a large adsorbed molecule, far too high.", "search": "Paths were searched with the potential PET-MAD (PET-MAD-S 1.6, learned from r²SCAN without spin), with D3(BJ) added. From 8 choices of reacting atoms it relaxed 224 poses with the bonds half made, tried to climb from 36 of them to saddles, and drove the bonds from 20 other starts, and found 12 paths, repeats included. The choices were of these sorts: with the molecule's Co brought to an N atom bonded to five Ta, and its C to a Ta atom bonded to five N; over one Ta atom; with the molecule's Co brought to a Ta atom bonded to five N, and its C to a Ta atom bonded to five N. A second learned potential made 171 further searches for saddles and relaxed 200 poses of the adsorbed gas. 4 of the lowest paths were then tried in DFT. A path, or another reaction altogether, may exist.", "warnings": "The optimiser's points go through the program's interface for dynamics, which can warn of a trajectory's energy whenever the search jumps to an unrelated structure. A real change of electronic state at a given structure shows against its single point, and is then listed as a doubt."}, "known_errors": ["This sort of step missed our check against measurements. Against 10 barriers from the gas to the dissociation of H₂, CH₄ and NH₃ on elemental metals, derived from experiments, r²SCAN+rVV10 was off by 0.34 eV on average (55% of their mean size), and too low in 9. Of 24 differences over 0.3 eV between those cases, r²SCAN+rVV10 had the right sign in 24, and was off by 0.26 eV (35%) on average. Most of the references are for a rigid face, where ours relaxes. That of H₂ on Ru is on the way in from the gas, where ours is a later saddle. No precursor was checked.", "In 97 random steps of this kind, searched with one potential, a second search with twice the tries found a path more than 0.1 eV lower, or one with no barrier, in 16, where barriers averaged 0.9 eV. Three slower ones hadn't ended, and neither search can find a mechanism that wasn't among its routes.", "On our structures, mostly of non-metals, VASP's single points repeated 133 of r²SCAN+rVV10's barriers to 0.008 eV on average (1% of their mean size), and 159 reaction energies to 0.012 eV (1%). A finer k-mesh moved such values by under 0.01 eV on average (under 1%), and by 0.17 eV at most.", "This face's energies depend on the slab's thickness. Molecules and reactions weren't tested so. ", "Energies are electronic ones, extrapolated to no smearing, with no zero-point, thermal or entropy terms and no spin–orbit coupling. They hold for this slab and coverage, and the slab's size wasn't varied for this case."], "doubts": ["Some of these results are doubtful; see the notes after them."], "reacting_bonds": {"where_the_product's_search_began": "with the molecule's Co brought to an N atom bonded to five Ta, and its C to a Ta atom bonded to five N", "bonds_to_break": ["Co103–C104"], "pairs_that_the_search_drew_together": ["Co103–N89", "C104–Ta74"]}, "outcome": "No path for this step was found, so the barrier is unknown. One search ended thus: “The search hadn't ended after 94 DFT calculations.” The surface after the step is the product that the potential put first, relaxed by DFT. The lowest product found is another.", "values": [{"quantity": "barrier", "definition": "No path was found.", "eV": null}, {"quantity": "adsorption energy", "definition": "The energy of the adsorbed complex less that of the reactants apart. It's negative where the gas binds. The value includes a change in the gas, in which Co103–Co110 parted. Only places near the reacting sites were searched.", "eV": {"r²SCAN+rVV10": -5.32, "rev-vdW-DF2": -4.36, "RPBE": -1.2}, "agreement": "The slab's 2 methods with dispersion agree on the sign, and span 0.96 eV, or 18% of r²SCAN+rVV10's value. RPBE, without dispersion, has the same sign as r²SCAN+rVV10."}, {"quantity": "reaction energy", "definition": "The energy of the surface after the step less that of the reactants apart. It's negative where the step releases energy.", "eV": {"r²SCAN+rVV10": -4.29, "rev-vdW-DF2": -3.64, "RPBE": -1.41}, "agreement": "The slab's 2 methods with dispersion agree on the sign, and span 0.65 eV, or 15% of r²SCAN+rVV10's value. RPBE, without dispersion, has the same sign as r²SCAN+rVV10."}, {"quantity": "reaction energy to the lowest product found", "definition": "The same equation's energy, to the lowest product of a separate search over sites and conformers, which a learned potential proposed and DFT relaxed. No path to that product was calculated. This case's series take this value. Its route or site, before it relaxed: over one Ta atom. In it Ta74 is bonded to C104, N89, N85, N90, N86 and N58; Co103 is bonded to C106, C108, C101, C102 and Co110; C104 is bonded to O105 and Ta74. It's the lower of the two in r²SCAN+rVV10, but in RPBE the product of the plain reaction energy lies lower.", "eV": {"r²SCAN+rVV10": -4.79, "rev-vdW-DF2": -4.08, "RPBE": -1.1}, "agreement": "The slab's 2 methods with dispersion agree on the sign, and span 0.71 eV, or 15% of r²SCAN+rVV10's value. RPBE, without dispersion, has the same sign as r²SCAN+rVV10."}], "notes": ["rev-vdW-DF2's values are less sure, since the program warned of the adsorbed complex and the surface after the step (density in vacuum).", "In rev-vdW-DF2 the atoms' moments differ much from r²SCAN+rVV10's in the surface before the step, the adsorbed complex and the surface after the step.", "RPBE's values are less sure, since the program warned of the adsorbed complex and the surface after the step (density in vacuum).", "In RPBE the atoms' moments differ much from r²SCAN+rVV10's in the surface before the step."], "states": {"about": "All of these are r²SCAN+rVV10's, unless a key names another method. An atom's number is its place in the cell, and a bonded neighbour is any atom within about 1.3 times the sum of the covalent radii, which at a saddle can be a mere contact. Energies count from the surface before the step, with any arriving gas far away. Stiff vibrations are the harmonic ones above 1300 cm⁻¹, of the atoms around the reacting bonds alone. Atoms' moments are Hirshfeld's. Where a molecule has no bound empty level, its LUMO is a state of its box. A d band's centre is taken from 10 eV below the Fermi level to 5 eV above. The dipole is the whole cell's, and is positive where its positive end is on top.", "in_order": [{"state": "the surface before the step", "is": "a minimum", "bonded_neighbours_Å": {"Ta74": "N58 2.12, N90 2.15, N89 2.19, N86 2.20, N85 2.38", "N89": "Ta73 2.19, Ta74 2.19, Ta78 2.21, Ta77 2.21, Ta46 2.36"}, "bader_charges_e": {"Ta74": 1.82, "N89": -1.76}, "moments_muB": {"cell": 0.12, "Ta74": -0.01, "N89": 0.0}, "work_function_eV": 3.34, "d_band_centres_from_the_fermi_level_eV": {"Ta74": -0.02}, "dipole_e_Å": 0.33}, {"state": "the arriving gas", "is": "a molecule of Co₂C₁₂H₁₀O₆", "lengths_Å": {"Co103–C104": 1.78}, "stiff_vibrations_per_cm": [1537, 1620, 1656, 2080, 3228], "bonded_neighbours_Å": {"Co103": "C108 1.75, C104 1.78, C106 1.78, C102 1.94, C101 1.97, Co110 2.45", "C104": "O105 1.14, Co103 1.78"}, "bader_charges_e": {"Co103": 0.66, "C104": 1.01}, "homo_lumo_gap_eV": {"r²SCAN+rVV10": 2.75}}, {"state": "the adsorbed complex", "is": "a minimum off the path, the lowest that was found with the gas whole, which may lie at another site", "energy_eV": -5.32, "lengths_Å": {"Co103–C104": 1.69, "C106–Ta73": 2.14, "C115–Ta69": 2.24}, "stiff_vibrations_per_cm": [1328, 1626, 1712, 3239], "bonded_neighbours_Å": {"Ta69": "N88 2.15, N81 2.24, N85 2.24, N84 2.25, N53 2.67, C115 2.24, C113 2.27", "Ta73": "C106 2.14, N88 2.17, N85 2.21, N92 2.25, N89 2.36, N57 2.40", "Co103": "C104 1.69, C108 1.74, C106 1.81, C102 2.06, C101 2.16", "C104": "O105 1.20, Co103 1.69", "C106": "O107 1.26, Co103 1.81, Ta73 2.14, Ta76 2.54", "C115": "O116 1.25, Co110 1.76, Ta69 2.24, Ta72 2.79"}, "bader_charges_e": {"Ta69": 2.16, "Ta73": 2.03, "Co103": 0.57, "C104": 0.72, "C106": 0.36, "C115": 0.37, "sum over the atoms from the gas": -2.97}, "moments_muB": {"cell": 0.07, "Ta69": 0.0, "Ta73": 0.0, "Co103": 0.0, "C104": 0.0, "C106": 0.0, "C115": 0.0}, "work_function_eV": 4.05, "dipole_e_Å": -0.29, "other_bonds_since_the_reactants": "Ta69–C113, Ta69–C115, Ta70–O114, Ta72–C115, Ta72–O116, Ta73–C106, Ta74–O105, Ta76–C106 and 2 more formed, and Ta36–N95, N53–Ta69 and Co103–Co110 parted"}, {"state": "the surface after the step", "is": "a minimum", "energy_eV": -4.29, "lengths_Å": {"Co103–C104": 4.87, "Co103–N89": 3.76, "C104–Ta74": 2.09}, "stiff_vibrations_per_cm": [1373, 1645, 1969, 3262], "bonded_neighbours_Å": {"Ta74": "C104 2.09, N90 2.24, N85 2.26, N86 2.27, N89 2.28, N58 2.32", "N89": "Ta78 2.14, Ta73 2.18, Ta46 2.20, Ta77 2.26, Ta74 2.28", "Co103": "C106 1.71, C108 1.81, C115 1.88, C102 2.06, C101 2.11, Co110 2.41", "C104": "O105 1.15, Ta74 2.09"}, "bader_charges_e": {"Ta74": 1.87, "N89": -1.77, "Co103": 0.51, "C104": 0.79, "sum over the atoms from the gas": -2.27}, "moments_muB": {"cell": 0.15, "Ta74": -0.01, "N89": 0.0, "Co103": 0.01, "C104": -0.01}, "work_function_eV": 4.28, "cell's_moment_by_method_muB": {"r²SCAN+rVV10": 0.1, "rev-vdW-DF2": 0.0, "RPBE": 0.2}, "dipole_e_Å": -0.44, "other_bonds_since_the_reactants": "Ta65–C108, Ta65–O109, Ta73–O107, Ta77–C108, Ta80–O116 and Co103–C115 formed"}]}, "structures": {"about": "Positions in Å of the reacting groups and the atoms that hold them, with the vacuum along +z. The slab is periodic in its plane, so two bonded atoms may be printed a cell apart. The minima and saddles are r²SCAN+rVV10's.", "the surface before the step": "Ta46 12.56 6.21 8.19; N58 10.85 7.58 8.15; Ta65 17.18 4.73 10.22; Ta73 10.99 4.54 10.24; Ta74 10.99 7.87 10.24; Ta77 13.84 4.57 10.22; Ta78 13.84 7.84 10.22; Ta80 13.84 1.63 10.22; N85 9.30 6.20 10.35; N86 9.32 9.31 10.35; N89 12.38 6.20 10.54; N90 12.44 9.31 10.92", "the surface after the step": "Ta46 12.56 6.22 8.18; N58 10.85 7.57 8.07; Ta65 17.11 4.61 10.35; Ta73 10.93 4.55 10.26; Ta74 10.88 7.78 10.38; Ta77 14.11 4.63 10.72; Ta78 13.87 7.70 10.18; Ta80 13.84 1.43 10.28; N85 9.27 6.18 10.37; N86 9.24 9.35 10.37; N89 12.44 6.11 10.38; N90 12.50 9.30 10.60; C97 12.77 6.39 16.06; C98 12.91 4.88 16.31; C99 13.46 4.64 17.73; C100 11.56 4.19 16.18; C101 13.93 4.33 15.36; C102 15.14 4.52 14.90; Co103 13.93 4.20 13.25; C104 10.82 7.86 12.47; O105 10.74 7.91 13.61; C106 12.29 4.43 12.86; O107 11.16 4.53 12.44; C108 15.43 4.61 12.32; O109 16.70 4.62 12.41; Co110 14.74 2.61 14.87; C111 16.35 1.96 14.59; O112 17.38 1.51 14.34; C113 13.85 1.46 15.84; O114 13.30 0.68 16.47; C115 14.09 2.32 13.24; O116 13.92 1.42 12.42; H117 12.03 6.82 16.74; H118 12.43 6.57 15.04; H119 13.72 6.90 16.20; H120 14.44 5.11 17.85; H121 12.78 5.07 18.46; H122 13.57 3.58 17.93; H123 11.11 4.39 15.20; H124 11.65 3.11 16.30; H125 10.87 4.57 16.94; H126 16.02 5.13 14.91"}, "notes_on_the_results": {"doubts": ["The program warned of the electronic state or energy of the lowest product (changed order, unconfirmed state).", "The program warned of the lowest product in rev-vdW-DF2 (density in vacuum).", "The program warned of the lowest product in RPBE (density in vacuum).", "By the adsorbed complex, Ta36–N95 parted too. The equation doesn't show that, and the energies include it.", "The program warned of the electronic state or energy of the adsorbed complex (changed order).", "The program warned of the electronic state or energy of the surface after the step (changed order, density in vacuum, unconfirmed state)."]}, "run_times": ["search for the step's paths with the learned potential PET-MAD and D3(BJ) (126 atoms): 6,531 s on 16 vCPUs (AMD EPYC).", "first guesses at the step's saddles with the learned potential PET-MAD and D3(BJ) (126 atoms): 589 s on 16 vCPUs (AMD EPYC).", "searches for saddles and their ends with a learned potential, and not DFT, 3 runs (126 atoms): 16 to 535 s each on one shared H100.", "turning groups about their bonds, with no energies: 2 s on 4 vCPUs (AMD EPYC).", "relaxations with a learned potential, and not DFT, 2 runs (126 atoms): 52 to 69 s each on one shared H100.", "checks of the proposed structures with the learned potential PET-MAD and D3(BJ), 2 runs (126 atoms): 47 to 268 s each on 8 vCPUs (AMD EPYC, Intel Xeon).", "r²SCAN+rVV10 relaxation in our DFT code, with the learned potential PET-MAD choosing the steps (96 atoms): 611 s on 16 vCPUs (AMD EPYC).", "a run of our DFT code that needed more memory (96 atoms): 1,675 s on 16 vCPUs (AMD EPYC).", "r²SCAN+rVV10 single point in our DFT code, with a search for lower electronic states, 7 runs (96 to 126 atoms): 2,945 to 9,555 s each on 32 vCPUs (AMD EPYC, AMD EPYC 9755, Intel Xeon).", "r²SCAN+rVV10 relaxation of a molecule in our DFT code, with the learned potential PET-MAD choosing the steps (30 atoms): 80 s on 16 vCPUs (AMD EPYC).", "r²SCAN+rVV10 single point of a molecule in our DFT code, with a search for lower electronic states (30 atoms): 122 s on 16 vCPUs (AMD EPYC).", "r²SCAN+rVV10 search for saddles and their ends in our DFT code, with the learned potential PET-MAD choosing the steps (126 atoms): 54,560 s on 32 vCPUs (Intel Xeon).", "r²SCAN+rVV10 relaxation in our DFT code, with the learned potential PET-MAD choosing the steps, 6 runs (126 atoms): 5,032 to 19,456 s each on 32 vCPUs (AMD EPYC, AMD EPYC 9755, Intel Xeon).", "search for the lowest product with the learned potential PET-MAD and D3(BJ) (126 atoms): 672 s on 16 vCPUs (Intel Xeon).", "rev-vdW-DF2 single point in our DFT code, with a search for lower electronic states, 4 runs (96 to 126 atoms): 772 to 1,589 s each on 32 vCPUs (AMD EPYC, AMD EPYC 9755).", "RPBE single point in our DFT code, with a search for lower electronic states, 4 runs (96 to 126 atoms): 503 to 3,783 s each on 32 vCPUs (AMD EPYC, AMD EPYC 9755, Intel Xeon Platinum 8488C).", "rev-vdW-DF2 single point of a molecule in our DFT code, with a search for lower electronic states (30 atoms): 30 s on 16 vCPUs (AMD EPYC).", "RPBE single point of a molecule in our DFT code, with a search for lower electronic states (30 atoms): 107 s on 16 vCPUs (Intel Xeon).", "r²SCAN+rVV10 force constants by finite differences in our DFT code, 2 runs (126 atoms): 11,427 to 16,018 s each on 32 vCPUs (AMD EPYC, Intel Xeon 6975P-C).", "r²SCAN+rVV10 force constants by finite differences in our DFT code, 2 runs (30 to 96 atoms): 670 to 9,555 s each on 16 vCPUs (AMD EPYC 9755, Intel Xeon)."]}